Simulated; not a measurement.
{"formula": "Ag2ScInS4", "space_group": "I-4", "property": "orbital make-up of the electronic states", "method": {"name": "r²SCAN, with Löwdin's projections of the states", "program": "our DFT code", "known_error": "In our tests on 61 crystals, our DFT code and VASP agreed within 0.05 eV on a centre and 1 point on a share nine times in ten, but another choice of orbitals often changes a share by 10 to 60% of itself, and typically moves a centre by 0.1 eV, or by 0.3 for an early metal's d and 0.7 for a metal's p."}, "notes": ["Our DFT code projects the states on free atoms' orbitals, made orthogonal by Löwdin's method, and our own script averages over energy, so counts and shares are approximate.", "A shell's centre is the mean energy of the middle 80% of its filled states, over all its element's atoms, and its marks are the means around their 10% and 90% points. Its count includes its share of the bonds, so a formally empty shell has one too.", "Energies are from the valence-band top, and states are counted down to −12 eV, or −17 for Sc 3d, In 5s, In 5p and S 3p. A shell may have gaps between its marks, so its centre is a mean and needn't be a level. Weight in a distant band can pull a mark far out, and the centre too.", "The shares of the highest filled and the lowest empty state are means over any states that are degenerate with them. Those within 0.3 eV can differ, since a flatter band nearby can outweigh that state.", "The rest of the states lies in shells that aren't named, such as most elements' outer s, or in no orbital, as between the atoms. At the lowest empty state it is so large that the named shells are a poor description. Most metals' empty p shells aren't projected on, so their neighbours' counts and shares take in part of that weight.", "The d shell of Sc is wide enough to take in part of the neighbours' states, so its weight in the filled states can be too high.", "These states are calculated without spin–orbit coupling, which would split In 5p.", "The remaining notes are on the crystal's structure and ground state.", "r²SCAN puts Cu's and Ag's filled d levels too high, so such a compound's gap is typically 0.6 to 1.1 eV too narrow, and can close."], "structure": {"cell": {"a": 5.837, "c": 11.459}, "sites": [["Ag", "2a", 0, 0, 0], ["Ag", "2c", 0, 0.5, 0.25], ["Sc", "2b", 0, 0, 0.5], ["In", "2d", 0, 0.5, 0.75], ["S", "8g", 0.2352, 0.2489, 0.6241]], "relaxed_in": "r²SCAN", "starting_structure": "a calculated one from the Alexandria database"}, "values": {"filled_shells": {"Ag 4d": {"electrons_per_atom": 9.8, "centre_eV": -2.6, "lower_mark_eV": -3.8, "upper_mark_eV": -0.7}, "Sc 3d": {"electrons_per_atom": 1.6, "centre_eV": null, "lower_mark_eV": null, "upper_mark_eV": -0.4}, "In 5s": {"electrons_per_atom": 0.9, "centre_eV": -6.62, "lower_mark_eV": -12.7, "upper_mark_eV": -3.9}, "In 5p": {"electrons_per_atom": 1.5, "centre_eV": null, "lower_mark_eV": null, "upper_mark_eV": -1.5}, "S 3p": {"electrons_per_atom": 4.8, "centre_eV": -2.47, "lower_mark_eV": -4.3, "upper_mark_eV": -0.4}}, "shares_within_0.3_eV_of_the_valence_band_top_percent": {"S 3p": 59, "Ag 4d": 32, "Sc 3d": 5, "In 5p": 1, "the rest": 3}, "shares_within_0.3_eV_of_the_conduction_band_bottom_percent": {"Sc 3d": 32, "In 5s": 20, "S 3p": 10, "Ag 4d": 1, "In 5p": 1, "the rest": 36}, "shares_of_the_highest_filled_state_percent": {"S 3p": 61, "Ag 4d": 32, "Sc 3d": 3, "In 5p": 1, "the rest": 3}, "shares_of_the_lowest_empty_state_percent": {"In 5s": 20, "S 3p": 9, "Sc 3d": 8, "Ag 4d": 1, "the rest": 62}}, "ground_state": {"method": "r²SCAN", "program": "our DFT code", "energy_above_hull_meV_per_atom": 75, "magnetic_order": "none"}, "notes_on_the_results": {"notes": ["Part of Sc 3d lies far down, among the s bands, which pull its lower mark down to −8.1 eV, and can pull its centre too, which comes out at −2.20 eV, so neither is given as a value.", "Part of In 5p lies far down, among the s bands, which pull its lower mark down to −12.1 eV, and can pull its centre too, which comes out at −5.71 eV, so neither is given as a value."]}, "run_times": {"this_property": ["Our DFT code, r²SCAN single point with density of states (8 atoms, 5×5×5 k-mesh, 11×11×11 k-mesh for the density of states): 21 s on 16 vCPUs (AMD EPYC)."]}}